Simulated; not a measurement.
{"property": "migration barrier of a dopant or an impurity", "host": "HfSiO4", "host_structure": "zircon-type", "guest": "B", "defect": "interstitial B", "charge": -1, "unpaired_electrons": 0, "choice_of_charge": "A rough first look in r²SCAN tried the charges +3, +1 and −1. This one was taken as the lowest of those over part of the gap. It needn't be the stable one at a given Fermi level.", "definition": "The highest point of the lowest path that was found on which the guest can travel without end in at least one direction, counted from the defect's lowest form (a form is a relaxed local minimum), at a fixed charge and spin. As for diffusion in equilibrium, the path needn't pass through that form, though a guest that starts there has to get out of it first. The guest may take a host atom's site while that atom stays beside it (within 3.3 Å for the lowest form, unless the path has a lower one, and about 4.7 Å on the way, or 0.3 Å more in the larger cell). It leaves out the energy to form the defect, and any trapping at others.", "method": "Plane-wave PAW DFT in our DFT code, on the host's r²SCAN lattice, with the supercell fixed and all atoms free. Forms were relaxed from many starts and joined by climbing-image elastic bands, in r²SCAN at 420 eV, in 96 sites with one mean-value k-point. The search then went on from its low forms and hops in 324 sites with the Γ point. In all it took 126 relaxations and 79 bands in r²SCAN. r²SCAN's barrier is from single points on the deciding structures, at 520 eV with one mean-value k-point. HSE06's adds to each of those the change from r²SCAN to HSE06 in the 96-site cell, where both relaxed the forms and the bands. HSE06 had no search of its own. The barrier has no spin polarisation. Single points at 420 eV, with the searches' k-points, then tested the lowest form and the highest saddle against r²SCAN's triplet and, if that lay under 2.5 eV above, against a start with opposite spins. Warnings about magnetism can come from those. A charged cell has a uniform background, and no correction, which would nearly cancel in a barrier. There is no zero-point, thermal, spin–orbit or added dispersion term.", "known_errors": "Against measured barriers of interstitials, r²SCAN missed 13 in covalent semiconductors, mostly silicon, by 0.11 eV on average (at worst 0.75 too low); 5 of H, Li and He in TiO₂, SnO₂ and In₂O₃ by 0.42 eV on average (at worst 1.15 too low); and 10 loosely measured ones, most in nitrides, by 0.43 eV on average (at worst 1.15 too low). HSE06 did about as well. None was of a halogen or in HfO₂, ZrO₂ or Al₂O₃, and a measured barrier can include trapping or be along a harder direction. The search can miss a lower form or path. A second one, with other random starts and twice the effort, moved 3 of 97 barriers by over 0.1 eV. VASP, on the same structures, came within 0.02 eV of 18 r²SCAN barriers of closed-shell defects in hosts with a gap, on average, and 0.11 at worst.", "migration_barrier_eV": {"r2SCAN": 1.32, "HSE06": 1.34}, "r2SCAN_barrier_is_for_travel": "along [0 1 0]", "directions": {"about": "These are r²SCAN's as relaxed, and those by extent count from form A. Directions and planes are in the conventional cell, and stand for their equivalents, which together may span more dimensions than one path does. All but the lowest had a lighter search, and so are upper bounds.", "r2SCAN_barriers_by_extent_of_travel_eV": {"along [0 1 0]": 1.32, "in all three dimensions": 1.39}}, "path": {"about": "Structures and energies here are r²SCAN's as relaxed, before the final single points, and energies count from form A. A letter stands for all of a form's copies by symmetry, and a hop may be taken either way. Up to five of the lowest forms are listed, with those on the path. Other atoms than those named may lie well off their sites.", "forms": {"A": {"r2SCAN_energy_eV": 0.0, "is": "B 0.8 Å from a site of O. Nearest to the guest are 1 O at 1.35 Å and 1 Si at 1.87 Å."}, "B": {"r2SCAN_energy_eV": 0.4, "is": "B on a site of O, with a displaced O atom 1.3 Å from it. Nearest to the guest are 1 O at 1.32 Å and 1 Si at 1.87 Å."}, "C": {"r2SCAN_energy_eV": 0.45, "is": "B on a site of O, with a displaced O atom 1.3 Å from it. Nearest to the guest are 1 O at 1.32 Å and 1 Si at 1.86 Å."}, "D": {"r2SCAN_energy_eV": 0.47, "is": "B between the sites. Nearest to the guest are 2 O at 1.36 to 1.48 Å and 1 Si at 2.03 Å."}, "E": {"r2SCAN_energy_eV": 0.48, "is": "B 0.9 Å from a site of Si, with a displaced Si atom 1.9 Å from it. Nearest to the guest are 2 O at 1.37 Å and 1 Si at 1.88 Å."}, "F": {"r2SCAN_energy_eV": 0.92, "is": "B between the sites. Nearest to the guest are 1 O at 1.46 Å and 1 Si at 2.00 Å."}}, "hops": [{"hop": 1, "between": ["F", "A"], "largest_moves": "B by 1.9 Å", "r2SCAN_energies_along_it_eV": [0.92, 1.32, 0.99, 0.36, 0.06, 0.0], "is_the_highest": true}, {"hop": 2, "between": ["F", "A"], "largest_moves": "B by 1.7 Å", "r2SCAN_energies_along_it_eV": [0.92, 1.02, 0.61, 0.17, 0.07, 0.0]}], "a_sequence_of_hops_that_repeats": [1, 2], "at_the_highest_saddle": "Nearest to the guest are 2 O at 1.57 to 1.77 Å and 1 Si at 1.91 Å."}, "r2SCAN_as_relaxed_by_sites_in_the_supercell_eV": {"96": 1.27, "324": 1.32, "96, for the larger cell's form and saddle": 1.27}, "structures": {"about": "The cells are the host's r²SCAN ones. The atoms are those within 4.5 Å of the guest, in Å from it, as r²SCAN relaxed them. The saddle needn't lie beside the lowest form.", "space_group": "I4_1/amd (141)", "conventional_cell_ang": [[6.582, 0.0, 0.0], [0.0, 6.582, 0.0], [0.0, 0.0, 5.971]], "supercell_ang": [[-9.872, 9.872, 8.957], [9.872, -9.872, 8.957], [9.872, 9.872, -8.957]], "lowest_form": ["B 0.00 0.00 0.00", "O 0.01 0.02 1.35", "Si -1.79 0.01 -0.54", "Hf 2.03 0.01 1.01", "Si 1.66 0.01 -1.70", "O 2.17 1.32 -0.83", "O 2.19 -1.30 -0.83", "O -1.88 1.25 -1.58", "O -1.90 -1.24 -1.58", "O -2.74 0.01 0.76", "O 0.49 0.01 -2.86", "O -0.30 -3.15 0.07", "O 1.84 -2.06 1.56", "Hf -1.52 0.01 2.79", "O -0.30 3.17 0.07", "O 1.85 2.08 1.56", "O -1.55 -2.05 2.27", "O -1.55 2.08 2.27", "O 0.33 0.01 3.64", "Hf -1.59 0.01 -3.40", "Hf 1.81 -3.27 -0.33", "Si -1.51 -3.24 1.16", "Hf 1.81 3.29 -0.33", "Si -1.51 3.26 1.16", "O 0.57 -3.24 -2.23", "O 0.56 3.26 -2.23", "Hf -1.53 -3.27 -1.85", "Hf -1.53 3.29 -1.85", "O 2.90 0.01 -2.92", "O 4.05 0.01 0.80", "O 2.93 0.01 3.08", "O -2.73 -3.28 0.09", "O -2.73 3.30 0.09"], "highest_saddle": ["B 0.00 0.00 0.00", "O -0.23 -1.52 0.33", "O -0.25 1.46 0.97", "Si -1.46 1.14 -0.46", "Hf 1.86 -1.65 -0.35", "Hf 1.84 1.36 1.10", "O 2.04 -0.65 1.63", "O -2.06 0.19 -1.73", "Si -1.59 -1.82 1.21", "O 2.54 0.23 -0.95", "O 0.58 -1.77 -2.22", "O -1.64 -0.65 2.31", "Si 1.90 1.39 -1.87", "O -2.66 1.35 0.69", "Hf -1.56 -1.82 -1.97", "O -1.39 2.51 -1.43", "O 1.76 2.58 -0.77", "O 0.63 1.29 -2.91", "O -2.68 -1.87 0.02", "Hf -1.47 1.44 2.68", "O 0.60 1.36 3.15", "Si 1.85 -1.88 2.65", "O 1.81 -3.07 1.57", "Hf -1.51 1.41 -3.36", "O -1.49 -3.08 2.20", "O 0.60 -1.83 3.69", "O -1.46 -0.67 -3.85", "Si 1.79 -1.87 -3.33", "O 1.81 3.48 1.55", "O 3.03 -1.95 -2.30", "O 3.97 1.50 0.77", "O 1.77 -3.89 -0.76", "O 3.93 -1.88 0.05", "O -1.44 -3.89 -1.41", "O -1.50 3.51 2.25"]}, "warnings_in_any_run_including_those_set_aside": {"cutoff_below_recommended": "The cutoff of 420 eV is below the recommended 500 eV.", "changed_orbitals": "An atom's p, d or f electrons moved to other orbitals or atoms between two SCF runs.", "neb_electronic_states": "The barrier may be based on energies from two different electronic states.", "neb_end_point": "The last end point is at least 0.064 eV higher than another geometry on the same side of the energy maximum, so the barrier from this end point is underestimated.", "barrier_in_doubt": "The path is highest at an end point, so it has no barrier, to the accuracy of force_tolerance.", "lost_moment": "An atom or the cell lost its initial magnetic moment."}, "run_times": ["a first look at one charge, with several r²SCAN relaxations side by side, in our DFT code (97 atoms): 727 s on 16 vCPUs (AMD EPYC).", "a stretch of the search, which is many r²SCAN relaxations and elastic bands, in our DFT code, 4 runs (97 to 325 atoms): 995 to 6,705 s each on 16 vCPUs (AMD EPYC).", "r²SCAN single point, in our DFT code, 2 runs (97 atoms): 26 to 28 s each on 16 vCPUs (AMD EPYC).", "r²SCAN single point, at the higher cutoff and on the finer mesh, in our DFT code, 3 runs (325 atoms): 146 to 159 s each on 16 vCPUs (AMD EPYC).", "relaxations in r²SCAN and then in HSE06, in our DFT code (97 atoms): 110 s on 16 vCPUs (AMD EPYC).", "elastic bands in r²SCAN and then in HSE06, with their ends' relaxations, in our DFT code, 2 runs (97 atoms): 726 to 1,026 s each on 16 vCPUs (AMD EPYC).", "HSE06 single point, in our DFT code (97 atoms): 70 s on 16 vCPUs (AMD EPYC).", "r²SCAN single points that test a closed shell against spin-polarised states, in our DFT code (325 atoms): 653 s on 16 vCPUs (AMD EPYC).", "r²SCAN and HSE06 single points that test a closed shell against spin-polarised states, in our DFT code, 2 runs (97 atoms): 384 to 513 s each on 16 vCPUs (AMD EPYC)."]}